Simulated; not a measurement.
{"formula": "VTe2", "space_group": "P-6m2", "property": "Bader charges", "method": {"name": "r²SCAN+rVV10, with Bader's analysis of the density", "program": "our DFT code", "known_error": "In our tests on over 100 crystals, our DFT code's and VASP's mean charges of an element differed by 0.01 e in the median, and by about 0.3 e at most, in perchlorates, where our DFT code's match a calculation with all the electrons."}, "notes": ["A Bader charge is not an oxidation state: in a salt it's usually smaller, and in an alloy it also counts how the atoms share the space.", "Our own script averages the atoms' charges, and gives any maximum of the density on a bond between two like atoms of a non-metal or metalloid to those atoms.", "Electrons between the atoms, as in an electride, count as an atom's unless the density has a maximum there.", "The values leave out spin–orbit coupling.", "The remaining notes are on the crystal's structure and ground state.", "r²SCAN+rVV10 can give a metal moments that are too large, or that the real one lacks, and can choose the wrong order."], "caution": "The crystal's structure or ground state is in some doubt; see the notes after the results.", "values": {"mean_charges_e": {"V": 1.12, "Te": -0.56}, "mean_basin_volumes_Å3": {"V": 11.6, "Te": 33.2}}, "structure": {"cell": {"a": 3.624, "c": 27.446}, "sites": [["V", "1a", 0, 0, 0], ["V", "1d", "1/3", "2/3", 0.5], ["V", "2g", 0, 0, 0.2496], ["Te", "2g", 0, 0, 0.4372], ["Te", "2h", "1/3", "2/3", 0.0628], ["Te", "2i", "2/3", "1/3", 0.187], ["Te", "2i", "2/3", "1/3", 0.3126]], "relaxed_in": "r²SCAN+rVV10", "starting_structure": "a calculated one from the Open Quantum Materials Database"}, "ground_state": {"method": "r²SCAN+rVV10", "program": "our DFT code", "energy_above_hull_meV_per_atom": 138, "magnetic_order": "ferrimagnetic", "kind_of_order_is_decided_in_this_method": false}, "notes_on_the_results": {"notes": ["The remaining notes are on the crystal's structure and ground state.", "The crystal lies 138 meV per atom above another structure of this formula, one built by analogy with a form of MnTe₂, in space group Pa-3.", "Another structure of this formula, one from the Materials Project in space group P-3m1, lies 34 meV per atom below the crystal.", "The magnetic order is undecided, since the lowest states are too close to rank with confidence. Its opposed V moments are equal, as in an antiferromagnet, and it counts as ferrimagnetic only because no symmetry relates their sites.", "The V ions lie on a symmetry axis and, by a rough count from the net moment, may have their d level partly filled, and no run started from a Jahn–Teller distortion that alternates from ion to ion. So r²SCAN+rVV10 could have missed a gap that needs such a distortion, or an order of the orbitals or charges.", "The ground state's bands, in r²SCAN+rVV10, touch or overlap only slightly, and that functional can close a real gap."]}, "run_times": {"this_property": ["Our DFT code, r²SCAN+rVV10 single point with Bader charges (12 atoms, 392 k-points, spin-polarised): 57 s on 16 vCPUs (AMD EPYC)."]}}